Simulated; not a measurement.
{"formula": "La2IrPt3As4", "space_group": "P-4m2", "property": "Mössbauer parameters", "of": {"nucleus": "193Ir"}, "method": {"name": "r²SCAN", "program": "dft", "known_error": "These runs use the DFT code's usual PAW data, as the ground state did."}, "notes": ["The hyperfine field rests on the calculated magnetic order, leaves out its orbital and dipolar parts, which can be as large, and isn't given as a value. It has hardly been tested at this nucleus, and may be several times off.", "Spin–orbit coupling is left out, which can move the gradients at and beside Ir and Pt. In our tests it moved some heavy elements' by next to nothing, and Bi's in Bi₂Se₃ by over half.", "The gradients are those of the magnetic state, whose order, uneven filling of the orbitals or slight distortion can give a site a gradient or an asymmetry that the structure's symmetry forbids.", "The gradient at Ir depends on how its open d shell is filled, which spin–orbit coupling, left out here, can change. In our tests on four salts of Fe with nearly degenerate d orbitals, the splittings were mostly 1.6 to 3 times too large."], "caution": "The crystal's structure or ground state is in some doubt; see the notes after the results.", "structure": {"cell": {"a": 4.447, "c": 9.885}, "sites": [["La", "2g", 0, 0.5, 0.2485], ["Ir", "1a", 0, 0, 0], ["Pt", "1b", 0.5, 0.5, 0], ["Pt", "2g", 0, 0.5, 0.619], ["As", "1c", 0.5, 0.5, 0.5], ["As", "1d", 0, 0, 0.5], ["As", "2g", 0, 0.5, 0.8707]], "relaxed_in": "r²SCAN", "starting_structure": "a calculated one from the Alexandria database"}, "values": {"sites": {"Ir": {"isomer_shift_mm_per_s": -1.1, "quadrupole_splitting_mm_per_s": -2.98, "Vzz_1e21_V_per_m2": -19.3, "asymmetry": 0, "Vzz_axis": "along c", "contact_hyperfine_field_T": null}}}, "ground_state": {"method": "r²SCAN", "program": "dft", "energy_above_hull_meV_per_atom": 135, "magnetic_order": "ferromagnetic", "kind_of_order_is_decided_in_this_method": false}, "notes_on_the_results": {"notes": ["The parameters are for atoms at rest. Velocities are for the γ ray of 73 keV. The splitting has the sign of eQVzz, for the ground level's tabulated quadrupole moment Q of +751 mb (Stone, IAEA, INDC(NDS)-0833, 2021).", "At Ir the calculation gives a contact hyperfine field of −6.6 T, counted as positive along the crystal's net spin moment.", "By Löwdin's projections in the DFT code, Ir's d orbitals hold 8.14 electrons, and dxy + dx²−y² − (dxz + dyz)/2 − dz² is −0.11, with z along the axis of Vzz. These counts move charge from anions to cations, so they compare only between sites with like neighbours, and to about 0.03 electron. A positive imbalance makes Vzz more positive, but uneven p orbitals, which aren't counted, often outweigh it.", "The isomer shift is against Ir metal, from the density at the nucleus by a straight line that is fitted to the measured shifts of 7 sites. So few sites make the known error itself unsure, and five of them are complex ions, which we calculated in salts of our own choice.", "The remaining notes are on the crystal's structure and ground state.", "The magnetic order is undecided, since the lowest states are too close to rank with confidence. DFT often gives a metal weak moments that the real one lacks, so this one's may not be real."]}, "run_times": {"this_property": ["r²SCAN single point with electric field gradients (10 atoms, 1,944 k-points, spin-polarised): 5.0 min on 16 vCPUs (Intel Xeon).", "r²SCAN single point with electric field gradients on a coarser k-mesh as a check (10 atoms, 968 k-points, spin-polarised): 4.8 min on 4 vCPUs (Intel Xeon).", "r²SCAN single point (10 atoms, 512 k-points, spin-polarised): 71 s on 16 vCPUs (Intel Xeon).", "Together these used 2.0 vCPU-hours."]}}